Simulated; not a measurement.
{"formula": "Gd3GaO6", "space_group": "Cmc2_1", "property": "spontaneous polarisation and its reversal", "method": {"name": "r²SCAN, by the Berry phase along a path from a relaxed non-polar structure, at 0 K", "program": "The DFT code, with our own scripts for that structure, the path, the branch and the barrier", "known_error": "In our tests on 22 ferroelectric phases, the polarisation at 0 K was typically 28% from the one measured at finite temperature and usually too high, by half or more in all five with barriers under 5 meV per atom. At worst it was 6.6 times the measured one in SrBi₂Ta₂O₉ and 3.5 times in Sn₂P₂S₆, or 1.9 and 2.3 times other published values, which we took up only after seeing those misses. No measurement tests the barrier or the field."}, "notes": ["The polarisation by this route is the change from the reference, a non-polar structure halfway to the reversed crystal, on the one branch that the Berry phase follows over 10 points of a path from there to the crystal, which are interpolated and not relaxed. It is the charge that this route carries, and one that moves other atoms, or turns whole molecules, can give another size or the opposite sign.", "The reference was relaxed with its symmetry held, and is given with its own axes, origin and order of sites.", "The reference is the top of the path. Another route could be easier.", "The ideal field comes from the path's steepest slope of the energy against the polarisation, with the whole crystal turning over at once. Real crystals switch at far lower fields, by moving the walls between domains, if they don't break down first.", "The remaining notes are on the crystal's structure and ground state.", "The gap in r²SCAN is typically 20 to 30% too narrow, by our tests.", "r²SCAN can choose the wrong magnetic order, or give one to a crystal that really has none."], "caution": "Some of these results are doubtful; see the notes after them.", "structure": {"cell": {"a": 8.984, "b": 11.264, "c": 5.477}, "sites": [["Gd", "4a", 0, 0.1032, 0], ["Gd", "8b", 0.193, 0.3944, 0.0452], ["Ga", "4a", 0, 0.3074, 0.5777], ["O", "4a", 0, 0.2846, 0.2456], ["O", "4a", 0, 0.4594, 0.7142], ["O", "8b", 0.1563, 0.2375, 0.7508], ["O", "8b", 0.16, 0.0152, 0.2741]], "relaxed_in": "r²SCAN", "starting_structure": "a measured one from the Crystallography Open Database"}, "values": {"spontaneous_polarisation_μC_per_cm2": null, "switching_barrier_upper_bound_meV_per_atom": 221, "polar_well_depth_upper_bound_meV_per_atom": 221, "ideal_switching_field_upper_bound_MV_per_cm": 188, "polarisation_by_this_route_μC_per_cm2": 32.6, "its_components_along_the_axes_μC_per_cm2": {"c": 32.6}, "quanta_between_branches_μC_per_cm2": {"c": 31.7}, "shifts_along_the_polarisation_Å": {"Gd1": -0.01, "Gd2": 0.24, "Ga": 0.42, "O1": -0.24, "O2": -0.2, "O3": 0.1, "O4": 0.12}, "reference_band_gap_eV": 2.33, "reference_energy_above_the_crystal_meV_per_atom": 221, "reference_structure": {"space_group": "C2/c", "cell": {"a": 9.157, "b": 10.989, "c": 5.559, "beta": 91.7}, "sites": [["Gd", "4e", 0, 0.6089, 0.25], ["Gd", "8f", 0.223, 0.1185, 0.7201], ["Ga", "4e", 0, 0.1388, 0.25], ["O", "4a", 0, 0, 0], ["O", "4c", 0.25, 0.25, 0], ["O", "8f", 0.0923, 0.244, 0.4621], ["O", "8f", 0.1489, 0.4994, 0.0176]]}}, "ground_state": {"method": "r²SCAN", "program": "dft", "energy_above_hull_meV_per_atom": 0, "magnetic_order": "antiferromagnetic", "kind_of_order_is_decided_in_this_method": false}, "notes_on_the_results": {"notes": ["The polarisation is given as this route's and not as the crystal's, since the route carries so little charge for its barrier that a field is unlikely to drive it.", "The shifts of the crystal's sites run from the reference to the crystal, and are measured from the mean of the O atoms. The largest shift in any direction is 0.83 Å, of Ga.", "The path has a gap at every point that was calculated.", "Another reference, in space group P2_1/m, lies 256 meV per atom above the crystal. Its unrelaxed path's barrier is 256 meV per atom. It gives the same polarisation.", "Of three possible references that were found, DFT was given only the two that a learned potential, PET-OMat, chose after relaxing each itself. No value here is the potential's.", "The remaining notes are on the crystal's structure and ground state.", "The magnetic order is undecided, since the lowest states are too close to rank with confidence."]}, "run_times": {"this_property": ["The learned potential PET-OMat, screening of polarisation-switching paths (20 atoms, 3 paths): 19 s on 4 vCPUs (Intel Xeon).", "r²SCAN relaxation, 3 runs (20 atoms, spin-polarised): from 1.7 min (72 k-points, 2 steps) to 6.8 min (45 k-points, 13 steps) on 16 vCPUs, summing to 14 min.", "r²SCAN single point, 2 runs (20 atoms, spin-polarised): 73 s (144 k-points) and 1.9 min (150 k-points) on 16 vCPUs (AMD EPYC).", "r²SCAN single point with band energies, 4 runs (20 atoms, spin-polarised): from 87 s (150 k-points, bands at 5 k-points) to 2.8 min (144 k-points, bands at 91 k-points) on 16 vCPUs (AMD EPYC), summing to 8.3 min.", "r²SCAN single point with Berry-phase polarisation, 23 runs (20 atoms, 80 k-points, spin-polarised): 95 s to 3.5 min each on 16 vCPUs, summing to 58 min.", "Together these used 22 vCPU-hours."]}}